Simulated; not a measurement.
{"material": "amorphous Fe₇₆B₁₆Zr₈", "nominal_atomic_percent": {"B": 16.0, "Fe": 76.0, "Zr": 8.0}, "how_its_cells_were_made": "The learned potential PET-OMat-S 1.0 cooled 4 melts of about 100 atoms (starting temperature 2800 to 3500 K) at 78 to 97 K/ps, with its pressure corrected to DFT's, to 45% of their starting temperature, and then to 300 K in a few ps. VASP, in r²SCAN at one k-point, with collinear spin from a ferromagnetic start, then relaxed each glass's atoms and volume at 0 K. So fast a quench leaves more disorder than a real glass has, and the composition may really crystallise or unmix.", "cell": "Number 2 of 4. One cell's values scatter about the glass's.", "atoms_in_the_cell": {"B": 16, "Fe": 76, "Zr": 8}, "structure": {"method": "A learned potential's quench, relaxed in r²SCAN by VASP.", "cubic_cell_side_angstrom": 10.529, "positions_angstrom": {"B": [[9.63, 9.25, 2.46], [9.13, 6.46, 9.96], [3.79, 9.83, 6.14], [4.54, 2.42, 4.69], [8.09, 4.03, 8.31], [9.82, 3.2, 5.51], [7.66, 1.42, 7.13], [5.79, 3.38, 2.58], [9.52, 6.27, 4.72], [4.48, 10.42, 10.02], [2.43, 4.45, 4.9], [4.79, 0.08, 2.73], [2.01, 9.17, 2.25], [4.72, 2.64, 7.68], [7.39, 8.56, 4.75], [1.97, 1.86, 2.5]], "Fe": [[6.55, 2.68, 8.7], [7.18, 10.44, 5.74], [4.78, 6.36, 4.72], [3.2, 9.97, 8.13], [8.78, 2.68, 9.88], [9.78, 7.59, 1.17], [8.15, 6.18, 7.98], [2.77, 2.75, 0.63], [4.03, 2.07, 2.72], [5.38, 0.15, 7.45], [5.45, 9.42, 1.08], [10.48, 2.54, 3.4], [8.6, 7.6, 3.39], [0.94, 9.44, 6.11], [2.34, 2.4, 4.47], [7.79, 8.97, 1.27], [9.94, 4.82, 8.88], [5.94, 2.17, 6.2], [2.14, 5.1, 0.02], [5.46, 6.94, 0.57], [6.69, 9.95, 3.24], [9.28, 8.05, 5.76], [9.36, 10.41, 7.16], [7.31, 7.51, 9.91], [10.17, 7.45, 7.81], [8.45, 1.73, 5.08], [0.5, 9.6, 0.81], [9.2, 10.02, 4.4], [1.29, 3.5, 6.62], [1.6, 7.06, 1.66], [4.45, 7.84, 7.14], [1.19, 1.1, 7.7], [2.88, 8.13, 5.22], [0.7, 7.0, 9.87], [4.91, 0.43, 4.78], [1.9, 4.1, 2.51], [2.74, 10.42, 4.06], [3.27, 1.35, 6.47], [10.49, 6.07, 2.9], [0.86, 6.72, 5.77], [3.87, 8.46, 2.86], [3.75, 6.13, 1.95], [2.12, 0.63, 9.88], [6.22, 7.63, 3.01], [6.47, 1.77, 3.6], [3.1, 5.83, 6.43], [7.35, 3.21, 1.21], [3.89, 3.69, 6.1], [3.1, 0.21, 1.47], [0.4, 1.3, 5.44], [0.67, 8.35, 3.64], [7.77, 3.65, 6.36], [4.04, 4.26, 3.57], [2.37, 6.27, 3.87], [9.54, 2.45, 7.55], [3.71, 6.24, 9.1], [0.66, 0.21, 2.98], [4.22, 1.75, 9.42], [2.15, 7.75, 7.7], [0.63, 1.72, 0.96], [7.28, 6.39, 5.31], [0.86, 9.41, 8.75], [0.93, 2.95, 9.32], [0.49, 4.58, 4.55], [6.0, 4.08, 4.81], [9.21, 8.83, 9.6], [7.91, 6.18, 1.49], [9.59, 5.16, 6.44], [1.45, 5.45, 8.1], [3.16, 3.76, 8.51], [5.33, 8.7, 5.12], [7.55, 4.9, 10.04], [5.55, 1.4, 1.03], [5.24, 8.62, 9.21], [10.05, 0.71, 9.54], [6.0, 5.38, 2.6]], "Zr": [[8.33, 4.32, 3.67], [5.74, 5.14, 7.58], [8.71, 1.01, 1.85], [7.14, 8.42, 7.35], [4.96, 4.17, 0.28], [3.0, 8.43, 10.51], [10.03, 4.38, 0.97], [7.17, 0.24, 9.59]]}}, "density": {"method": "The volume that VASP's r²SCAN gave after the learned potential's quench.", "known_error": "Against 31 measured amorphous metals it was 3% high on average, and its root-mean-square error in a change was 9%.", "g_per_cm3": 7.32}}